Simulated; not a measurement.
{"material": "amorphous SiO₂/largely crystalline HfO₂ with an oxide layer of Yb", "family": "dipole layers between amorphous silica and largely crystalline hafnia", "design": {"dopant": "Yb", "codopant": null, "share": 50}, "added_cations_1e14_per_cm2": {"Yb": 7.26}, "method": "Learned potentials made this structure. NEP89 quenched the two films, and PET-MAD relaxed them, and then, with every mass set to 25 u, melted the middle of the stack at 5000 K, held it at 3200 K for 4.5 ps, cooled it to 1400 K in 9 ps and then to 100 K, and relaxed it. r²SCAN in VASP at 420 eV (PAW, Γ point, dipole correction) then relaxed it for up to 12 steps, towards 0.12 eV/Å. Atoms tagged 0 stayed where the potentials put them, and those tagged 2 moved as one body. A threshold shift is the vacuum step of a blank, which is the same stack with a layer of HfO₂, less this stack's. The learned potential is poor for open 4f shells, so it melted Lu in place of Yb, and only the DFT relaxation tells the two apart. There Yb is trivalent, with its 4f electrons held in the core, so their levels are left out of the gap. Our DFT code has no PAW file of Eu, Gd or Yb with 4f in the core, so VASP calculated these cells. The undoped ones are our DFT code's.", "check_against_measurements": "This method missed its check: for six elements, differences between mean shifts were 0.32 V off, where 0.25 was allowed and predicting no change gives 0.44. That supports a large change's direction, and not its size. The other quantities are unchecked. No measured shift was compared for Yb.", "limits": "There is no silicon channel, gate metal or fixed charge, and the layer was put at the interface by hand. The potentials have no explicit long-range electrostatics. PET-MAD's energies favour large dipoles more than r²SCAN's do, so it probably exaggerates differences between layers. The slab's free faces can set its gap. The melt's height is fixed by an assumed volume for each oxide, which the added thickness mostly repeats.", "note": "This is one small glass. Its step scatters from glass to glass by 0.6 to 1.2 V, depending on the layer, so only the mean of many is a prediction. A state's shares are of its weight inside VASP's PAW spheres, and another division would give other shares.", "zero_of_the_shifts": "The blank only adds HfO₂ to HfO₂, which should shift nothing, yet its vacuum step lies 0.26 ± 0.05 V from that of the stack with no layer, for an unknown cause. So the zero of these shifts is unsure by about that much, and those from the blank were mostly more negative than the measured ones.", "threshold_shift_of_all_cells_V": {"mean": -0.272, "standard_error": 0.088, "cells": 127, "mean_from_the_stack_with_no_layer": -0.004}, "r2SCAN": {"vacuum_step_hafnia_less_silica_eV": -1.623, "slab_gap_eV": 4.052, "highest_filled_state_shares": {"O": 0.89, "Si": 0.0, "Hf": 0.06, "Yb": 0.05}, "lowest_empty_state_shares": {"O": 0.14, "Si": 0.0, "Hf": 0.86, "Yb": 0.0}, "threshold_shift_V": 0.328, "largest_force_left_eV_per_angstrom": 0.29, "dopants": {"Yb": {"effective_coordination_number": 5.35, "oxygen_bond_angstrom": 2.207, "share_of_its_oxygens_on_Si": 0.49, "share_of_its_oxygens_on_Hf": 0.66}}, "Si_O_Si_bridges": 39, "oxygens_on_one_Si": 19, "O_O_bonds": 0}, "structure_from_the_learned_potentials": {"cell_angstrom": [10.5, 10.5, 29.0], "elements": "O O Si O O O O Si O O O Si O O O Si O Si Si O O O O O O O Si O Si Si O O O Si O O Si O Si O Si O O O O Si O O Si O Si O O O O Si O O Si O O Si Si O O Si Si O Si Si O O O O Hf O O O O O O O O O Hf Hf O Hf Hf O O Hf O Hf O O O Hf O Hf Hf O O O O O O Hf Hf O O O Hf Hf O O Hf O Hf O O Hf O O O Hf O O O O Hf Hf O Hf O O O Hf O O O O Hf Hf O Yb O O O O Yb O O O O Yb O Yb Yb Yb Yb O Yb O", "tags": "10001001100001100100101100100110101011111001100111110011100001001111001122121112221222121112211211212121222122111212121122221221111222112111212111111111111111111111", "positions_angstrom": [[6.362, 9.215, 9.892], [10.329, 9.98, 5.48], [3.38, 1.358, 6.183], [6.757, 5.049, 8.377], [0.647, 9.518, 10.02], [6.169, 8.656, 5.68], [4.841, 9.188, 7.862], [5.332, 5.149, 12.514], [1.214, 4.274, 12.224], [3.032, 5.545, 5.255], [8.821, 7.913, 5.556], [7.364, 7.682, 6.223], [7.902, 3.769, 6.408], [8.202, 7.466, 10.292], [2.874, 2.574, 10.405], [0.332, 0.782, 6.298], [10.494, 8.426, 7.588], [3.917, 2.137, 9.279], [10.331, 9.633, 8.678], [9.469, 2.91, 8.404], [7.281, 3.154, 10.017], [4.723, 3.605, 9.004], [5.709, 5.211, 10.861], [4.911, 0.871, 9.68], [10.488, 4.592, 6.7], [1.016, 7.548, 5.289], [8.727, 2.538, 9.758], [3.54, 8.05, 5.917], [9.413, 3.357, 6.844], [9.004, 7.324, 11.661], [9.392, 1.62, 10.795], [0.295, 0.471, 7.902], [9.265, 4.442, 13.257], [10.304, 8.426, 5.958], [5.361, 6.572, 13.27], [1.853, 0.997, 5.863], [3.103, 8.452, 11.764], [10.153, 6.21, 11.46], [0.118, 0.802, 14.736], [6.665, 4.398, 13.141], [2.654, 9.823, 14.045], [9.912, 2.078, 5.976], [6.963, 6.157, 5.92], [7.744, 5.602, 15.266], [1.08, 4.774, 9.221], [3.625, 4.202, 6.021], [1.872, 6.428, 7.42], [2.762, 6.941, 11.423], [7.666, 8.566, 9.232], [3.837, 9.136, 10.474], [6.088, 4.265, 9.611], [1.95, 9.543, 12.408], [3.558, 1.579, 7.79], [3.666, 2.724, 5.332], [5.139, 7.694, 16.404], [4.908, 9.753, 9.429], [8.146, 6.741, 12.964], [4.324, 0.111, 5.716], [2.386, 6.914, 5.937], [5.187, 4.408, 6.389], [7.48, 7.823, 7.823], [8.718, 5.753, 16.596], [4.714, 9.126, 6.261], [2.556, 3.998, 7.245], [9.929, 7.037, 16.31], [7.918, 5.242, 13.69], [0.084, 5.279, 12.741], [3.238, 0.886, 14.096], [6.7, 4.818, 6.766], [1.29, 4.928, 7.656], [9.493, 8.739, 12.291], [8.73, 9.772, 9.036], [6.445, 5.549, 23.681], [1.195, 8.303, 21.92], [2.842, 3.177, 18.291], [1.187, 5.575, 21.729], [1.511, 7.212, 18.52], [9.791, 6.897, 19.734], [8.585, 1.868, 18.31], [4.699, 8.305, 21.908], [4.697, 0.33, 21.723], [6.445, 0.299, 23.676], [8.245, 4.448, 17.789], [2.942, 5.55, 23.674], [9.948, 9.423, 22.218], [8.193, 1.586, 23.313], [3.287, 2.124, 16.734], [8.194, 6.835, 23.31], [1.403, 0.317, 19.518], [3.991, 4.259, 12.534], [6.504, 6.774, 19.792], [4.695, 1.588, 23.307], [4.694, 3.054, 21.918], [3.035, 8.232, 17.395], [7.997, 6.794, 17.725], [9.945, 7.988, 23.745], [4.221, 7.246, 18.752], [8.034, 0.336, 19.516], [6.443, 7.99, 23.732], [4.821, 5.578, 19.634], [4.695, 6.84, 23.302], [6.294, 1.513, 19.512], [6.443, 2.74, 23.742], [6.424, 9.548, 20.035], [1.191, 3.051, 21.917], [9.942, 5.546, 23.681], [8.201, 8.3, 21.92], [4.385, 0.673, 15.978], [9.94, 4.17, 22.21], [9.941, 2.738, 23.738], [2.516, 6.915, 16.074], [9.884, 4.595, 16.159], [4.692, 0.278, 19.645], [2.941, 4.171, 22.21], [2.068, 4.037, 14.962], [2.948, 7.99, 23.731], [1.205, 5.542, 15.74], [9.948, 0.298, 23.689], [10.054, 3.025, 17.55], [4.663, 4.173, 18.156], [2.942, 2.739, 23.737], [2.948, 9.422, 22.206], [8.2, 0.324, 21.732], [4.696, 5.575, 21.725], [9.972, 9.966, 19.906], [1.193, 1.586, 23.309], [2.949, 0.298, 23.674], [7.538, 8.443, 15.082], [10.458, 1.764, 16.03], [6.534, 4.294, 20.05], [8.166, 5.649, 19.584], [6.445, 4.171, 22.212], [8.191, 3.047, 21.918], [1.192, 6.837, 23.309], [3.232, 1.666, 19.572], [9.917, 4.35, 19.998], [8.192, 5.574, 21.728], [0.999, 5.66, 19.619], [3.864, 8.752, 13.271], [2.983, 9.64, 20.123], [1.19, 0.328, 21.728], [0.943, 2.1, 18.683], [6.451, 9.423, 22.207], [5.552, 8.15, 14.588], [0.44, 6.328, 13.945], [7.517, 0.027, 15.862], [2.869, 4.651, 20.035], [1.02, 9.869, 14.7], [1.274, 4.516, 17.832], [0.602, 1.528, 13.367], [9.535, 8.254, 14.458], [3.281, 9.426, 15.581], [4.593, 9.982, 17.77], [5.742, 10.195, 14.766], [8.038, 9.635, 17.852], [10.114, 8.316, 18.201], [1.395, 9.661, 17.899], [6.551, 3.027, 18.088], [2.47, 2.854, 13.366], [2.556, 4.868, 10.695], [6.28, 8.135, 18.175], [9.178, 0.034, 14.561], [0.08, 0.023, 11.723], [6.165, 1.614, 16.505]]}, "structure_after_r2SCAN": {"cell_angstrom": [10.5, 10.5, 29.0], "elements": "O O Si O O O O Si O O O Si O O O Si O Si Si O O O O O O O Si O Si Si O O O Si O O Si O Si O Si O O O O Si O O Si O Si O O O O Si O O Si O O Si Si O O Si Si O Si Si O O O O Hf O O O O O O O O O Hf Hf O Hf Hf O O Hf O Hf O O O Hf O Hf Hf O O O O O O Hf Hf O O O Hf Hf O O Hf O Hf O O Hf O O O Hf O O O O Hf Hf O Hf O O O Hf O O O O Hf Hf O Yb O O O O Yb O O O O Yb O Yb Yb Yb Yb O Yb O", "tags": "10001001100001100100101100100110101011111001100111110011100001001111001122121112221222121112211211212121222122111212121122221221111222112111212111111111111111111111", "positions_angstrom": [[6.365, 9.095, 9.932], [10.329, 9.98, 5.48], [3.38, 1.358, 6.183], [6.757, 5.049, 8.377], [0.7, 9.503, 9.985], [6.169, 8.656, 5.68], [4.841, 9.188, 7.862], [5.433, 4.908, 12.446], [1.334, 3.985, 12.004], [3.032, 5.545, 5.255], [8.821, 7.913, 5.556], [7.364, 7.682, 6.223], [7.902, 3.769, 6.408], [8.219, 7.289, 10.196], [2.98, 2.389, 10.45], [0.332, 0.782, 6.298], [10.494, 8.426, 7.588], [4.0, 2.061, 9.267], [10.331, 9.633, 8.678], [9.469, 2.91, 8.404], [7.292, 3.053, 9.957], [4.723, 3.605, 9.004], [5.839, 5.147, 10.84], [5.038, 0.827, 9.619], [10.488, 4.592, 6.7], [1.016, 7.548, 5.289], [8.762, 2.464, 9.753], [3.54, 8.05, 5.917], [9.413, 3.357, 6.844], [9.075, 7.007, 11.504], [9.41, 1.492, 10.754], [0.295, 0.471, 7.902], [9.354, 4.08, 13.02], [10.304, 8.426, 5.958], [5.455, 6.293, 13.234], [1.853, 0.997, 5.863], [3.148, 8.279, 11.592], [10.188, 5.873, 11.248], [0.306, 0.484, 14.613], [6.731, 4.078, 13.043], [2.804, 9.529, 13.875], [9.912, 2.078, 5.976], [6.963, 6.157, 5.92], [7.963, 5.25, 15.082], [1.113, 4.693, 9.206], [3.625, 4.202, 6.021], [1.872, 6.428, 7.42], [2.87, 6.765, 11.214], [7.684, 8.488, 9.254], [3.792, 9.107, 10.35], [6.141, 4.203, 9.584], [1.968, 9.249, 12.34], [3.558, 1.579, 7.79], [3.666, 2.724, 5.332], [5.314, 7.306, 16.204], [4.954, 9.702, 9.413], [8.222, 6.391, 12.787], [4.324, 0.111, 5.716], [2.386, 6.914, 5.937], [5.187, 4.408, 6.389], [7.48, 7.823, 7.823], [8.955, 5.378, 16.38], [4.714, 9.126, 6.261], [2.556, 3.998, 7.245], [10.158, 6.664, 16.076], [8.036, 4.897, 13.506], [0.165, 4.936, 12.509], [3.418, 0.578, 13.914], [6.7, 4.818, 6.766], [1.29, 4.928, 7.656], [9.625, 8.376, 12.162], [8.745, 9.708, 9.11], [6.682, 5.056, 23.378], [1.432, 7.81, 21.618], [3.067, 2.732, 18.052], [1.424, 5.082, 21.427], [1.748, 6.778, 18.274], [10.045, 6.412, 19.491], [8.805, 1.512, 18.189], [4.936, 7.812, 21.606], [4.935, -0.164, 21.421], [6.683, -0.194, 23.374], [8.401, 4.077, 17.542], [3.18, 5.057, 23.372], [10.185, 8.93, 21.916], [8.43, 1.093, 23.011], [3.46, 1.736, 16.475], [8.431, 6.342, 23.008], [1.646, -0.121, 19.24], [4.099, 4.033, 12.372], [6.721, 6.316, 19.497], [4.932, 1.094, 23.005], [4.931, 2.56, 21.616], [3.279, 7.798, 17.15], [8.295, 6.435, 17.526], [10.182, 7.494, 23.443], [4.436, 6.795, 18.503], [8.253, -0.093, 19.243], [6.68, 7.497, 23.43], [5.043, 5.134, 19.348], [4.932, 6.346, 23.0], [6.501, 1.04, 19.245], [6.68, 2.247, 23.44], [6.654, 9.078, 19.753], [1.428, 2.557, 21.615], [10.179, 5.052, 23.378], [8.438, 7.806, 21.618], [4.601, 0.323, 15.754], [10.177, 3.676, 21.908], [10.179, 2.245, 23.436], [2.696, 6.553, 15.798], [10.124, 4.216, 16.01], [4.916, -0.184, 19.364], [3.179, 3.678, 21.908], [2.252, 3.666, 14.664], [3.185, 7.496, 23.429], [1.418, 5.144, 15.475], [10.185, -0.196, 23.387], [10.251, 2.691, 17.47], [4.888, 3.721, 17.91], [3.18, 2.246, 23.435], [3.185, 8.929, 21.904], [8.438, -0.169, 21.43], [4.933, 5.082, 21.423], [10.2, 9.501, 19.629], [1.43, 1.093, 23.007], [3.186, -0.195, 23.372], [7.676, 8.138, 14.908], [10.498, 1.378, 15.915], [6.77, 3.843, 19.793], [8.381, 5.23, 19.324], [6.682, 3.678, 21.91], [8.428, 2.553, 21.616], [1.429, 6.344, 23.007], [3.463, 1.188, 19.284], [10.164, 3.858, 19.622], [8.429, 5.081, 21.426], [1.253, 5.213, 19.333], [4.016, 8.528, 13.015], [3.212, 9.174, 19.841], [1.428, -0.165, 21.426], [1.176, 1.678, 18.454], [6.689, 8.929, 21.905], [5.64, 7.91, 14.417], [0.542, 5.952, 13.734], [7.742, -0.279, 15.589], [3.105, 4.188, 19.773], [1.248, 9.605, 14.678], [1.557, 4.099, 17.569], [0.779, 1.24, 13.252], [9.666, 7.87, 14.281], [3.566, 9.027, 15.325], [4.818, 9.576, 17.497], [5.954, 9.927, 14.517], [8.248, 9.282, 17.57], [10.363, 7.88, 17.981], [1.639, 9.231, 17.644], [6.779, 2.61, 17.881], [2.633, 2.506, 13.024], [2.702, 4.717, 10.558], [6.535, 7.719, 17.893], [9.405, -0.319, 14.242], [0.009, -0.195, 11.725], [6.359, 1.242, 16.302]]}, "run_times": ["melt and quench of 2 cells with the learned potential PET-MAD, 64 runs (164 atoms): 2,050 to 5,884 s each on 4 vCPUs (AMD EPYC, Intel Xeon).", "r²SCAN relaxation in VASP, 128 runs (164 atoms): 921 to 14,231 s each on 16 vCPUs (AMD EPYC, Intel Xeon).", "HSE06 single point in VASP, 4 runs (164 atoms): 1,206 to 1,840 s each on 16 vCPUs (AMD EPYC)."]}